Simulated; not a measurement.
{"subject": "Diffusion of one Ni adatom on Ir(111) under 3% of biaxial tension", "series": ["Adatoms on Ir(111) under 3% of biaxial tension, in which the adatom changes", "Ni adatoms on Ir(111), under strain, in which the biaxial strain changes"], "substrate": "The cell has Ir₆₄ and one adatom, in 11.17 × 11.17 Å at 60°, and is 22.1 Å high. It was cut from the fcc crystal (a = 3.834 Å in r²SCAN+rVV10), with close-packed rows along x, and its lowest 32 atoms are held. The clean slab was relaxed in each semilocal method, also from one random shake, which found nothing lower by over 0.02 eV. No other reconstruction was tried, whatever the real face does.", "method": {"r²SCAN+rVV10": "Plane-wave PAW in the DFT code, with a cutoff of 570 eV (the middle of a smooth one), 3 × 3 k-points centred on Γ, Gaussian smearing of 0.15 eV extrapolated to zero, and a dipole correction. Spin is collinear, with a free moment. Each site and saddle is converged to 0.03 eV/Å on DFT's own forces, and each saddle's DFT curvature along its path is negative or nearly zero, unless a doubt says otherwise. Forces had an SCF tolerance of 1e-6 eV an atom, which is looser than the default. Each energy had the default, and the program's search for lower electronic states.", "PBEsol": "Converged in the same way at its own lattice constant (-0.1%), with a cutoff of 420 eV. Its points began at r²SCAN+rVV10's, and it had no search of its own for other sites or paths.", "RPBE": "Converged in the same way at its own lattice constant (+1.4%), with a cutoff of 420 eV. Its points began at r²SCAN+rVV10's, and it had no search of its own for other sites or paths.", "search": "The learned potential PET-OMat-S v1.0.0, corrected to this case's 11 r²SCAN+rVV10 points, proposed the structures. From 6 unlike places it found 2 sites and traced 2 paths between sites, and 4 exchanges with one surface atom, of which DFT followed the lowest if it came within about 0.6 eV of the hops. Every energy here is DFT's, but which sites a saddle joins, and the stability of each point in other directions, rest on that corrected potential. An exchange that DFT didn't follow can still end far below the adatom's lowest site.", "left_out": "The energies have no zero-point or thermal part, and no spin–orbit coupling. The cell is neutral, and the surface has no defects but those named."}, "known_errors": ["No measurement on a strained, capped, alloyed or partly covered metal was compared. Against 87 measured barriers on flat faces, mostly of metals, r²SCAN+rVV10's median error is 26% (0.08 eV), more often too high than too low, which misses our mark of 20%. Between cases that share an adatom or a substrate and differ by over 0.1 eV, it has the right order in 169 of 186 pairs, with a mean error of 47% of the mean difference. The measurements have errors too, and those of different laboratories sometimes differ severalfold. On the 67 that all three have, the median errors are 25% in r²SCAN+rVV10, 26% in PBEsol and 19% in RPBE.", "Against 26 measured adsorption energies of metal atoms, nearly all on metals, r²SCAN+rVV10's median error is 26% (0.53 eV; always guessing the measured median gives 15%), and it binds too strongly in 21. That misses our mark of 10%.", "A harder search from other starts, begun on another potential, was made for 24 random cases of this sort. It changed none of 31 barriers by over 0.03 eV, and 2 more had a value in only one of the searches. Rearranged structures are only met by chance, and it met one over 0.1 eV below the usual search's lowest in 1 of those cases. In one its lowest site was 1.6 eV (20%) higher.", "In 15 random cases on flat metals, two more layers with a finer k-mesh and more vacuum changed barriers by a mean of 0.01 eV (2% of their mean size) and at most 0.03 eV, and adsorption energies by a mean of 0.04 eV (1% or less of their mean size) and at most 0.14 eV. In 1 case the larger cell gave no barrier. In one more the two cells' lowest sites were unlike structures, 2.8 eV apart.", "In 11 random cases on flat metals, a wider cell changed barriers by a mean of 0.01 eV (3% of their mean size) and at most 0.07 eV, and adsorption energies by a mean of 0.04 eV (1% of their mean size) and at most 0.11 eV. In one more the two cells' lowest sites were unlike structures, 1.1 eV apart."], "meanings": "An adsorption energy is from the clean slab and the free atom, and is negative where the atom binds. A barrier for hopping is the highest saddle on the lowest route that was found from the adatom's lowest site to a copy of it, less that site's energy. A structure counts as rearranged, and not as a site, if an atom of the slab has left its place, or if the adatom lies over 2 Å below where it would touch the slab from above (by covalent radii).", "doubts": ["Some of these results are doubtful; see the notes after them."], "energies_eV": {"barrier for hopping, in the easiest direction": {"r²SCAN+rVV10": 0.362, "PBEsol": 0.371, "RPBE": 0.322}, "adsorption energy": {"r²SCAN+rVV10": -4.311, "PBEsol": -4.886, "RPBE": -3.746}}, "agreement_between_methods": ["The barrier for hopping spans 0.049 eV among these 3 methods, or 14% of their mean size.", "The adsorption energy spans 1.140 eV among these 3 methods, or 26% of their mean size.", "They agree on the sign of each energy that more than one of them gives."], "rates_per_second": {"about": "At 25, 100, 250 and 400 °C, for crossing one copy of that saddle from the site that its barrier counts from, by transition-state theory with no tunnelling or recrossing. Every method takes r²SCAN+rVV10's prefactors, which treat the adatom alone, on a held slab, as a quantum harmonic oscillator. The prefactors haven't been checked against measurements, and an error of 0.1 eV in a barrier changes a rate 49-fold at 25 °C and 5.6-fold at 400 °C.", "hopping, in the easiest direction": {"prefactor": "3.9e12, 3.9e12, 3.9e12, 3.9e12 (from vibrations of 4.6, 4.6 and 5.9 THz at the site, and 5.2 and 6.1 THz across the saddle)", "r²SCAN+rVV10": "3.0e6, 5.0e7, 1.3e9, 7.6e9", "PBEsol": "2.1e6, 3.8e7, 1.0e9, 6.5e9", "RPBE": "1.4e7, 1.7e8, 3.1e9, 1.5e10", "fastest_over_slowest": "6.7, 4.6, 3, 2.3"}}, "routes_in_r²SCAN+rVV10": {"barrier for hopping, in the easiest direction": "Routes of this height span the whole plane. On the corrected potential one of them has 2 moves, of 1.6 and 1.6 Å, and advances by (1.4, 2.4) Å."}, "sites_and_saddles_in_r²SCAN+rVV10": {"lowest site": {"place": "an hcp hollow (above an atom of the second layer)", "nearest_neighbours_A": "3 Ir at 2.38", "height_over_the_clean_slab's_outermost_atom_A": 1.6, "most_displaced_atom_of_the_slab": "Ir, by 0.19 Å", "adatom's_Bader_charge_e": 0.31, "adatom's_Hirshfeld_moment_muB": 0.99, "cell's_moment_muB": 1.29, "change_in_the_work_function_eV": -0.36, "atoms_around_the_adatom_A": "Ni 0.00 0.00 0.00; Ir -1.55 0.90 -1.57; Ir 1.55 0.90 -1.57; Ir 0.00 -1.79 -1.57; Ir 0.00 3.23 -1.60; Ir -2.80 -1.61 -1.60; Ir 2.80 -1.61 -1.60; Ir 0.00 0.00 -3.70"}, "saddle of the hop": {"energy_over_the_lowest_site_eV": 0.362, "place": "a bridge", "nearest_neighbours_A": "2 Ir at 2.34", "height_over_the_clean_slab's_outermost_atom_A": 1.77, "most_displaced_atom_of_the_slab": "Ir, by 0.17 Å", "adatom's_Bader_charge_e": 0.34, "adatom's_Hirshfeld_moment_muB": 1.05, "cell's_moment_muB": 1.54, "change_in_the_work_function_eV": -0.46, "adatom's_rough_share_of_the_motion_along_the_path": 0.95, "atoms_around_the_adatom_A": "Ni 0.00 0.00 0.00; Ir -0.77 1.35 -1.75; Ir 0.79 -1.34 -1.75; Ir -2.02 -1.17 -1.73; Ir 2.14 1.24 -1.74; Ir 0.74 0.42 -3.88; Ir -3.47 1.24 -1.77; Ir -0.66 -3.63 -1.77; Ir 0.74 3.67 -1.77; Ir 3.55 -1.19 -1.77"}, "other site 1": {"energy_over_the_lowest_site_eV": 0.168, "place": "an fcc hollow (above no atom of the second layer)", "nearest_neighbours_A": "2 Ir at 2.43, 1 Ir at 2.44", "height_over_the_clean_slab's_outermost_atom_A": 1.81, "most_displaced_atom_of_the_slab": "Ir, by 0.07 Å", "adatom's_Bader_charge_e": 0.34, "adatom's_Hirshfeld_moment_muB": 1.01, "cell's_moment_muB": 1.67, "change_in_the_work_function_eV": -0.49, "atoms_around_the_adatom_A": "Ni 0.00 0.00 0.00; Ir 1.45 -0.84 -1.77; Ir 0.00 1.67 -1.77; Ir -1.45 -0.84 -1.77; Ir 2.81 1.62 -1.80; Ir 0.00 -3.24 -1.80; Ir -2.81 1.62 -1.80"}}, "clean_surface": {"work_function_eV": {"r²SCAN+rVV10": 5.58, "PBEsol": 5.58, "RPBE": 5.31}, "top_layer's_d_band_centre_from_the_Fermi_level_eV": {"r²SCAN+rVV10": {"Ir": -2.11}}}, "free_atom": {"moment_muB": {"r²SCAN+rVV10": 2.0, "PBEsol": 2.0, "RPBE": 2.0}}, "notes_on_the_results": {"doubts": ["For the clean slab, the program warned in r²SCAN+rVV10 that it couldn't rule out a lower magnetic state."]}, "run_times": ["r²SCAN+rVV10 relaxation of a bulk metal in the DFT code (1 atoms): 12 s on 8 vCPUs (AMD EPYC).", "r²SCAN+rVV10 relaxation of a clean slab (64 atoms): 1,536 s on 16 vCPUs (AMD EPYC).", "search for sites and paths on the learned potential PET-OMat-S v1.0.0 (65 atoms): 106 s on 8 vCPUs (AMD EPYC).", "r²SCAN+rVV10 single points that steer the search in the DFT code, 3 runs (65 atoms): 13 to 19 s each on one H100.", "search for sites and paths on the learned potential PET-OMat-S v1.0.0, corrected to the DFT points so far, 2 runs (65 atoms): 76 to 101 s each on 8 vCPUs (AMD EPYC, Intel Xeon).", "r²SCAN+rVV10 points that settle a minimum, and its search for lower states, in the DFT code, 2 runs (65 atoms): 46 s each on one H100.", "r²SCAN+rVV10 points that settle a saddle, and its search for lower states, in the DFT code (65 atoms): 57 s on one H100.", "r²SCAN+rVV10 single point of a clean slab, with the search for lower states, in the DFT code (64 atoms): 1,918 s on 16 vCPUs (AMD EPYC).", "r²SCAN+rVV10 states of a free atom in the DFT code (1 atoms): 123 s on 8 vCPUs (AMD EPYC).", "r²SCAN+rVV10 single points for the adatom's vibrations in the DFT code, 2 runs (65 atoms): 43 to 45 s each on one H100.", "PBEsol relaxation of a bulk metal in the DFT code (1 atoms): 8 s on 8 vCPUs (AMD EPYC).", "PBEsol relaxation of a clean slab, 2 runs (64 atoms): 31 to 335 s each on 16 vCPUs (AMD EPYC).", "PBEsol single point of a clean slab, with the search for lower states, in the DFT code (64 atoms): 379 s on 16 vCPUs (AMD EPYC).", "PBEsol states of a free atom in the DFT code (1 atoms): 58 s on 8 vCPUs (AMD EPYC).", "PBEsol points that settle a minimum, and its search for lower states, in the DFT code, 2 runs (65 atoms): 30 to 37 s each on one H100.", "PBEsol points that settle a saddle, and its search for lower states, in the DFT code (65 atoms): 36 s on one H100.", "RPBE relaxation of a bulk metal in the DFT code (1 atoms): 9 s on 8 vCPUs (AMD EPYC).", "RPBE relaxation of a clean slab, 2 runs (64 atoms): 33 to 1,202 s each on 16 vCPUs (AMD EPYC, Intel Xeon).", "RPBE single point of a clean slab, with the search for lower states, in the DFT code (64 atoms): 307 s on 16 vCPUs (AMD EPYC).", "RPBE states of a free atom in the DFT code (1 atoms): 18 s on 8 vCPUs (AMD EPYC).", "RPBE points that settle a minimum, and its search for lower states, in the DFT code, 2 runs (65 atoms): 32 to 38 s each on one H100.", "RPBE points that settle a saddle, and its search for lower states, in the DFT code (65 atoms): 33 s on one H100."]}